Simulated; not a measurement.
{"formula": "Sr3Rh2Sn4", "space_group": "C2/m", "property": "electric field gradients and quadrupole couplings", "method": {"name": "r²SCAN", "program": "dft", "known_error": "In our tests on 74 crystals, 83 quadrupole couplings of various elements lay typically 10% from the measured ones, and within 25% four times in five, though small ones can be far off."}, "notes": ["The gradients are for atoms at rest. Vzz is the tensor's principal value of largest size. A coupling is the size of eQVzz/h, for the isotope's tabulated quadrupole moment Q (Stone, IAEA, INDC(NDS)-0833, 2021). A site's number counts its element's sites in the structure's order.", "Spin–orbit coupling is left out, which can move the gradients at and beside Sn. In our tests it moved some heavy elements' by next to nothing, and Bi's in Bi₂Se₃ by over half."], "caution": "Some of these results are doubtful; see the notes after them.", "structure": {"cell": {"a": 11.924, "b": 4.73, "c": 8.979, "beta": 103.84}, "sites": [["Sr", "2a", 0, 0, 0], ["Sr", "4i", 0.3892, 0, 0.3081], ["Rh", "4i", 0.3011, 0, 0.6245], ["Sn", "4i", 0.1118, 0, 0.4033], ["Sn", "4i", 0.2834, 0, 0.9122]], "relaxed_in": "r²SCAN", "starting_structure": "a calculated one from the Alexandria database"}, "values": {"sites": {"Sr1": {"Vzz_1e21_V_per_m2": 3.5, "asymmetry": 0.55, "Vzz_axis": "towards a neighbouring Sn", "isotope": "87Sr", "quadrupole_coupling_size_MHz": 25.8, "highest_NQR_line_MHz": 4.2}, "Sr2": {"Vzz_1e21_V_per_m2": -2.39, "asymmetry": 0.91, "Vzz_axis": "at 26° to its shortest bond (to Rh)", "isotope": "87Sr", "quadrupole_coupling_size_MHz": 17.6, "highest_NQR_line_MHz": 2.73}, "Rh": {"Vzz_1e21_V_per_m2": 4.46, "asymmetry": 0.67}, "Sn1": {"Vzz_1e21_V_per_m2": 20.8, "asymmetry": 0.43}, "Sn2": {"Vzz_1e21_V_per_m2": -18.0, "asymmetry": 0.58}}}, "ground_state": {"method": "r²SCAN", "program": "dft", "energy_above_hull_meV_per_atom": 39, "magnetic_order": "none"}, "notes_on_the_results": {"notes": ["At Rh, Sn1 and Sn2, a coarser mesh of k-points may change the gradient by up to a quarter, or by 0.04 × 10²¹ V/m² where it is small.", "Where the asymmetry is near 1, Vzz's sign and axis say little."]}, "run_times": {"this_property": ["r²SCAN single point with electric field gradients, 2 runs (9 atoms): 17 s (810 k-points) and 37 s (1,728 k-points) on 16 vCPUs (AMD EPYC)."]}}